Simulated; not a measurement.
{"formula": "Cs3SrMg2H9", "space_group": "P-3m1", "property": "relaxed structure and formation energy", "method": {"name": "r²SCAN", "program": "dft", "known_error": "On compounds other than oxides and halides in our tests, it missed measured formation enthalpies by 0.06 eV per atom and volumes by 1.6% on average. Its competing phases and elements may have used any of our builds. Put on one zero, their energies agreed within 0.13 meV per atom in nine of ten, but about one magnetic run in fifty ended in another state."}, "notes": ["A learned potential took the relaxation's first steps, and DFT finished it. No distortion of lower symmetry was looked for, except any that an order of spins or orbitals brings, so the crystal may be unstable against one.", "The hull is built from a list of measured and predicted phases of these elements, in the same method. Most of those were relaxed by a learned potential and then loosely by DFT, which in a few left the potential's cell as it was.", "The formation energy leaves out zero-point energy, which matters with so much hydrogen.", "A label such as Cs1 counts that element's sites, in the structure's order.", "The formation energy is relative to bcc Cs, fcc Sr (ferromagnetic in r²SCAN, unlike the real metal; the moments lower that metal by about 8 meV per Sr atom), hcp Mg and H₂ molecules.", "Our list of phases has no other structure of this formula, so none was compared.", "The gap in r²SCAN is typically 20 to 30% too narrow, by our tests."], "structure": {"cell": {"a": 6.235, "c": 7.659}, "sites": [["Cs", "1a", 0, 0, 0], ["Cs", "2d", "1/3", "2/3", 0.3246], ["Sr", "1b", 0, 0, 0.5], ["Mg", "2d", "1/3", "2/3", 0.8388], ["H", "3e", 0.5, 0, 0], ["H", "6i", 0.1826, 0.8174, 0.6886]], "relaxed_in": "r²SCAN", "before_relaxation": {"source": "a calculated one from the Alexandria database", "space_group": "P-3m1", "cell": {"a": 6.229, "c": 7.666}, "sites": [["Cs", "1a", 0, 0, 0], ["Cs", "2d", "1/3", "2/3", 0.323], ["Sr", "1b", 0, 0, 0.5], ["Mg", "2d", "1/3", "2/3", 0.8392], ["H", "3e", 0.5, 0, 0], ["H", "6i", 0.1821, 0.8179, 0.6887]]}}, "values": {"formation_energy_eV_per_atom": -0.359, "energy_above_hull_meV_per_atom": 47, "cohesive_energy_eV_per_atom": 2.24, "band_gap_eV": 3.52, "gap_is_direct": false, "least_direct_gap_eV": 3.57, "density_g_per_cm3": 3.5, "volume_Å3_per_atom": 17.19, "magnetic_order": "none", "dimensions_of_bonding": 3, "is_polar": false, "nearest_neighbours_Å": {"Mg–H": 1.99, "Sr–H": 2.44, "Cs–H": 3.07}, "neighbours": {"Cs1": "12 H (6 at 3.09 and 6 at 3.12 Å) [CsH₁₂ cuboctahedron]", "Cs2": "12 H (3 at 3.07, 6 at 3.12 and 3 at 3.23 Å) [CsH₁₂ cuboctahedron]", "Sr": "6 H at 2.44 Å [SrH₆ octahedron]", "Mg": "6 H (3 at 1.99 and 3 at 2.18 Å) [MgH₆ octahedron]", "H1": "2 Mg at 2.18 Å (180° apart) and 4 Cs (2 at 3.07 and 2 at 3.12 Å)", "H2": "1 Mg at 1.99 Å, 1 Sr at 2.44 Å and 4 Cs (1 at 3.09, 2 at 3.12 and 1 at 3.23 Å)"}, "shortest_distances_of_other_pairs_Å": {"Cs–Mg": 3.72, "Cs–Sr": 3.83}, "lowest_mixture_of_other_formulas": [{"formula": "Cs4Mg3H10", "space_group": "Cmce", "share_of_atoms": 0.68, "formation_energy_eV_per_atom": -0.346, "structure_is_from": "the Materials Project"}, {"formula": "SrH2", "space_group": "Pnma", "share_of_atoms": 0.2, "formation_energy_eV_per_atom": -0.661, "structure_is_from": "the Materials Project"}, {"formula": "Cs3MgH5", "space_group": "I4/mcm", "share_of_atoms": 0.12, "formation_energy_eV_per_atom": -0.318, "structure_is_from": "the Materials Project"}], "energy_above_that_mixture_meV_per_atom": 47}, "notes_on_the_results": {"notes": ["Through its 6 H, Sr shares corners with 6 Mg. Through its 6 H, Mg shares corners with 3 Sr and 3 Mg (Mg–H–Mg 180°). That count leaves out Cs.", "No moments survive from a start with parallel spins.", "The band gap is indirect, from a point near k = (0.36, 0, 0.29) to A. The least direct gap lies at A. Here k is in the reciprocal axes of the conventional cell."]}, "run_times": {"relaxation_and_ground_state": ["The learned potential PET-MAD, first guess at the structure, which DFT may not use (15 atoms): 8 s on 4 vCPUs (AMD EPYC).", "r²SCAN single point, 2 runs (15 atoms): 8 s (36 k-points, spin-polarised) and 11 s (144 k-points) on 4 vCPUs (Intel Xeon).", "r²SCAN relaxation (15 atoms, 36 k-points, 4 steps): 10 s on 4 vCPUs (Intel Xeon).", "r²SCAN single point with band energies, 3 runs (15 atoms, 36 k-points): from 8 s (bands at 22 k-points) to 10 s (bands at 38 k-points) on 4 vCPUs (Intel Xeon), summing to 26 s.", "Together these used 4.2 vCPU-minutes."]}}